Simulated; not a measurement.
{"formula": "Na3PaPu2Se6", "space_group": "C2/m", "property": "plasma frequency and Fermi velocity", "method": {"name": "r²SCAN+rVV10", "program": "The DFT code and BoltzTraP2 26.3.1", "known_error": "In our tests on 28 metals, its plasma frequencies missed the measured ones by 13% in the median and were mostly too high, most of all in the magnets Fe and FeSn, at 1.7 and 2.6 times the measured."}, "notes": ["BoltzTraP2 interpolated the bands from 595 irreducible k-points. The sums over the Fermi surface are at 300 K, without spin–orbit coupling. The plasma frequency is Drude's, unscreened. All electrons are taken to have one mean free path λ, which isn't calculated. Correlations that make electrons heavier are left out.", "In reality an actinide's 5f bands are much changed by spin–orbit coupling and by correlation, which are left out, so these figures are only a rough guide wherever those bands reach the Fermi level.", "These are the figures of the magnetic order that is given, and can change much with that order.", "The remaining notes are on the crystal's structure and ground state.", "Few compounds of Pa have been made, so a missing competing phase is likelier than usual.", "A partly filled 5f shell has several states in r²SCAN, and a calculation can end in one that is up to 0.1 eV per atom above the lowest, with another gap and another ranking of the magnetic orders.", "The ground state's moments on protactinium and plutonium are the spins alone, without the orbital moments that spin–orbit coupling brings. The real moments on protactinium and plutonium, and their order, may be quite different, or they may vanish.", "r²SCAN puts the filled 5f levels of protactinium and plutonium too high and the empty ones too low, which can close a gap, and then makes its magnetic order unreliable.", "r²SCAN+rVV10 can give a metal moments that are too large, or that the real one lacks, and can choose the wrong order."], "caution": "The crystal's structure or ground state is in some doubt; see the notes after the results.", "values": {"plasma_frequency_eV": 0.51, "rms_fermi_velocity_1e5_m_per_s": 0.57, "resistivity_times_mean_free_path_1e-16_ohm_m2": 121, "lowest_plasma_frequency_eV": 0.22, "highest_plasma_frequency_eV": 0.69, "resistivity_times_mean_free_path_along_best_axis_1e-16_ohm_m2": 71.9, "resistivity_times_mean_free_path_along_worst_axis_1e-16_ohm_m2": 559, "spin_polarisation_of_current_percent": 100}, "structure": {"cell": {"a": 7.297, "b": 12.716, "c": 7.267, "beta": 109.76}, "sites": [["Na", "2a", 0, 0, 0], ["Na", "4g", 0, 0.3316, 0], ["Pa", "2d", 0, 0.5, 0.5], ["Pu", "4h", 0, 0.1666, 0.5], ["Se", "4i", 0.2527, 0, 0.7367], ["Se", "8j", 0.2417, 0.3375, 0.739]], "relaxed_in": "r²SCAN+rVV10", "starting_structure": "a calculated one from the Alexandria database"}, "ground_state": {"method": "r²SCAN+rVV10", "program": "dft", "energy_above_hull_meV_per_atom": 2, "magnetic_order": "ferromagnetic", "kind_of_order_is_decided_in_this_method": false}, "notes_on_the_results": {"notes": ["The plasma frequency is 0.69 eV along a, 0.50 along b and 0.22 normal to the ab plane, with a root mean square of 0.51.", "The resistivity times λ is 71.9 × 10⁻¹⁶ Ω m² along a, 110 along b and 559 normal to the ab plane, with a harmonic mean of 121.", "The mean plasma frequency is 0.51 eV for the majority spin and 0.00 eV for the minority spin, which add in squares. In these sums the two spins have 0.79 and 0.00 states per eV and atom. With one relaxation time, the current's spin polarisation is 100%, in favour of the majority spin.", "The remaining notes are on the crystal's structure and ground state.", "The magnetic order is undecided, since the lowest states are too close to rank with confidence."]}, "run_times": {"this_property": ["r²SCAN+rVV10 single point with band energies, 5 runs (12 atoms, 320 k-points, spin-polarised): from 3.5 min (bands at 205 k-points) to 10 min (bands at 320 k-points) on 32 vCPUs, summing to 39 min.", "BoltzTraP2, band interpolation and Boltzmann transport, 3 runs (12 atoms): from 2 s (9 bands, 595 irreducible k-points) to 3 s (9 bands, 205 irreducible k-points) on 4 vCPUs (AMD EPYC), summing to 8 s.", "Together these used 21 vCPU-hours."]}}